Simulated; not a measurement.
{"formula": "CrP3O9", "space_group": "Cc", "property": "relaxed structure and formation energy", "method": {"name": "r²SCAN+U (U = 1 eV on Cr)", "program": "dft", "known_error": "On oxides and halides with a U in our tests, it missed measured formation enthalpies by 0.03 eV per atom and volumes by 1% on average. Its competing phases and elements may have used any of our builds. Put on one zero, their energies agreed within 0.13 meV per atom in nine of ten, but about one magnetic run in fifty ended in another state."}, "notes": ["A learned potential took the relaxation's first steps, and DFT finished it. No distortion of lower symmetry was looked for, except any that an order of spins or orbitals brings, so the crystal may be unstable against one.", "The hull is built from a list of measured and predicted phases of these elements, in the same method. Most of those were relaxed by a learned potential and then loosely by DFT, which in a few left the potential's cell as it was.", "The energies of the metals with a U, and of O₂, F₂ and Cl₂, each have a shift that is fitted to measured formation enthalpies.", "A label such as P1 counts that element's sites, in the structure's order.", "The formation energy is relative to Cr's fitted energy, black P (measured enthalpies usually start from red P or else from white P, which lies higher) and O₂'s fitted energy.", "In our tests on oxides, the gap in r²SCAN with a U missed measured ones by 0.5 eV on average, and was about as often too wide as too narrow.", "r²SCAN+U can choose the wrong magnetic order, or give one to a crystal that really has none."], "caution": "Some of these results are doubtful; see the notes after them.", "values": {"formation_energy_eV_per_atom": -2.423, "energy_above_hull_meV_per_atom": 9, "band_gap_eV": 3.58, "gap_is_direct": false, "least_direct_gap_eV": 3.64, "density_g_per_cm3": 3.04, "volume_Å3_per_atom": 12.15, "magnetic_order": "ferromagnetic", "kind_of_order_is_decided_in_this_method": false, "net_moment_μB_per_formula_unit": 3.0, "dimensions_of_bonding": 3, "is_polar": true, "nearest_neighbours_Å": {"P–O": 1.48, "Cr–O": 1.96}, "neighbours": {"Cr": "6 O (3 at 1.96 and 3 at 1.98 Å) [CrO₆ octahedron, angles 86 to 96°]", "P1, P2 and P3": "4 O at 1.48 to 1.59 Å", "O1, O2, O3, O7, O8 and O9": "1 P at 1.48 to 1.49 Å and 1 Cr at 1.96 to 1.98 Å (P–O–Cr 135 to 145°)", "O4, O5 and O6": "2 P at 1.58 to 1.59 Å (142 to 156° apart)"}, "lowest_mixture_of_other_formulas": [{"formula": "Cr2P4O13", "space_group": "P2_1/c", "share_of_atoms": 0.731, "formation_energy_eV_per_atom": -2.445, "structure_is_from": "the Materials Project"}, {"formula": "P2O5", "space_group": "Pnma", "share_of_atoms": 0.269, "formation_energy_eV_per_atom": -2.224, "structure_is_from": "the Materials Project"}], "energy_above_that_mixture_meV_per_atom": -37}, "measured": ["Measured: volume 11.93 Å³/atom (diffraction)."], "structure": {"cell": {"a": 13.064, "b": 6.427, "c": 9.369, "beta": 126.55}, "sites": [["Cr", "4a", 0, 0.239, 0], ["P", "4a", 0.1358, 0.102, 0.8216], ["P", "4a", 0.2429, 0.4499, 0.7365], ["P", "4a", 0.362, 0.0861, 0.6758], ["O", "4a", 0.0269, 0.1155, 0.8329], ["O", "4a", 0.1181, 0.0358, 0.181], ["O", "4a", 0.1518, 0.4074, 0.0893], ["O", "4a", 0.1664, 0.3284, 0.7918], ["O", "4a", 0.265, 0.05, 0.007], ["O", "4a", 0.2779, 0.2827, 0.647], ["O", "4a", 0.3577, 0.4608, 0.4023], ["O", "4a", 0.3962, 0.029, 0.3368], ["O", "4a", 0.4682, 0.1509, 0.6683]], "relaxed_in": "r²SCAN+U (U = 1 eV on Cr)", "before_relaxation": {"source": "a calculated one from the Materials Project", "space_group": "Cc", "cell": {"a": 13.295, "b": 6.517, "c": 9.538, "beta": 126.38}, "sites": [["Cr", "4a", 0, 0.2413, 0], ["P", "4a", 0.1366, 0.0996, 0.8226], ["P", "4a", 0.2448, 0.4494, 0.7411], ["P", "4a", 0.362, 0.0884, 0.6751], ["O", "4a", 0.03, 0.1189, 0.8359], ["O", "4a", 0.1145, 0.0317, 0.1777], ["O", "4a", 0.1504, 0.4155, 0.093], ["O", "4a", 0.1747, 0.3236, 0.803], ["O", "4a", 0.2621, 0.0342, 0.0027], ["O", "4a", 0.2841, 0.2875, 0.6556], ["O", "4a", 0.3563, 0.4539, 0.4016], ["O", "4a", 0.3942, 0.0324, 0.3307], ["O", "4a", 0.4678, 0.1485, 0.6674]]}}, "notes_on_the_results": {"notes": ["Another state ties with parallel spins, which are shown by convention.", "The lowest orders that were compared lie within 1 meV per magnetic atom of each other, so in this method the crystal would order only below about 10 K, if at all, unless other pairs of spins couple more strongly.", "Through its 6 O, Cr shares corners with 6 P. Through its 4 O, each P shares corners with 2 Cr and 2 P (P–O–P 142 to 156°).", "The crystal lies 9 meV per atom above another structure of this formula, a measured one (COD 2106239) in space group P2_1/c. That structure has a formation energy of −2.431 eV per atom and 14.7 Å³ per atom, and is listed with 52 atoms in its primitive cell. On its own mesh of k-points, that structure's gap is 3.7 eV in r²SCAN+U (a full calculation may find another magnetic order, and a gap that differs by about 1 eV).", "The magnetic order is undecided, since the lowest states are too close to rank with confidence.", "The gap depends on the order: in r²SCAN+U and on the same k-points, another state, with opposed spins and no net moment, has a gap that is 0.20 eV wider.", "Occupations of the d shells' natural orbitals, out of 1 for each spin, with U = 1 eV on Cr: Cr, majority 0.98, 0.97 × 2, 0.27, 0.26 and minority 0.22, 0.21, 0.09, 0.08, 0.07.", "The band gap is indirect, from the zone-boundary point k = (1, 0, 0) to Γ. Both edges of the gap belong to the majority spin. The least direct gap within one spin lies at the zone-boundary point k = (1, 0, 0). Here k is in the reciprocal axes of the conventional cell."]}, "run_times": {"relaxation_and_ground_state": ["The learned potential PET-OMat, first guess at the structure, which DFT may not use (26 atoms): 11 s on 4 vCPUs (AMD EPYC).", "r²SCAN+U single point, 10 runs: from 17 s (26 atoms, 36 k-points, spin-polarised, light settings) to 5.9 min (26 atoms, 144 k-points, spin-polarised) on 4 vCPUs, summing to 16 min.", "r²SCAN+U single point, 7 runs (spin-polarised, light settings): from 13 s (26 atoms, 36 k-points) to 36 s (52 atoms, 18 k-points) on 16 vCPUs (AMD EPYC), summing to 2.2 min.", "r²SCAN+U relaxation (26 atoms, 36 k-points, spin-polarised, 6 steps): 19 s on 16 vCPUs (AMD EPYC).", "r²SCAN+U single point with band energies (26 atoms, 144 k-points, bands at 78 k-points, spin-polarised): 42 s on 16 vCPUs (AMD EPYC).", "r²SCAN+U single point with band energies (26 atoms, 144 k-points, bands at 29 k-points, spin-polarised): 2.5 min on 4 vCPUs (Intel Xeon 6975P-C).", "Together these used 2.1 vCPU-hours."]}}